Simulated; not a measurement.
{"formula": "C10H10F2S2", "space_group": "P-1", "property": "Bader charges", "method": {"name": "r²SCAN+rVV10, with Bader's analysis of the density", "program": "our DFT code", "known_error": "In our tests on over 100 crystals, our DFT code's and VASP's mean charges of an element differed by 0.01 e in the median, and by about 0.3 e at most, in perchlorates, where our DFT code's match a calculation with all the electrons."}, "notes": ["Sites are numbered by element in the order of the structure's list, and are given only where an element's atoms differ by 0.05 e or more.", "A Bader charge is not an oxidation state: in a salt it's usually smaller, and in an alloy it also counts how the atoms share the space.", "Our own script averages the atoms' charges, and gives any maximum of the density on a bond between two like atoms of a non-metal or metalloid to those atoms.", "The remaining notes are on the crystal's structure and ground state.", "In a crystal of molecules, the gap in r²SCAN+rVV10 was typically 35 to 45% narrower than by G₀W₀ in our tests."], "structure": {"cell": {"a": 5.18, "b": 7.567, "c": 12.797, "alpha": 83.03, "beta": 84.33, "gamma": 75.15}, "sites": [["C", "2i", 0.0286, 0.4367, 0.2063], ["C", "2i", 0.0157, 0.4229, 0.7168], ["C", "2i", 0.0219, 0.0779, 0.6712], ["C", "2i", 0.1325, 0.1702, 0.0617], ["C", "2i", 0.1041, 0.6923, 0.9403], ["C", "2i", 0.1504, 0.5636, 0.8681], ["C", "2i", 0.2617, 0.2949, 0.204], ["C", "2i", 0.2517, 0.2755, 0.5362], ["C", "2i", 0.2527, 0.0841, 0.5888], ["C", "2i", 0.318, 0.1615, 0.1347], ["H", "2i", 0.0288, 0.9363, 0.7027], ["H", "2i", 0.0619, 0.3379, 0.4999], ["H", "2i", 0.1567, 0.5451, 0.3311], ["H", "2i", 0.1716, 0.8628, 0.3627], ["H", "2i", 0.1734, 0.0687, 0.0055], ["H", "2i", 0.2501, 0.682, 0.9973], ["H", "2i", 0.2368, -0.0008, 0.5271], ["H", "2i", 0.4125, 0.2711, 0.4739], ["H", "2i", 0.4425, 0.0215, 0.6242], ["H", "2i", 0.4998, 0.0523, 0.1404], ["S", "2i", 0.0274, 0.1959, 0.7857], ["S", "2i", 0.3077, 0.4302, 0.6246], ["F", "2i", 0.3793, 0.4308, 0.8702], ["F", "2i", 0.4422, 0.2861, 0.275]], "relaxed_in": "r²SCAN+rVV10", "starting_structure": "a measured one from the Crystallography Open Database"}, "values": {"mean_charges_e": {"C": 0.08, "H": 0.06, "S": 0.0, "F": -0.69}, "charges_of_unlike_sites_e": {"C1": 0.06, "C2": -0.13, "C3": -0.1, "C4": -0.01, "C5": 0.01, "C6": 0.51, "C7": 0.47, "C8": -0.11, "C9": 0.04, "C10": 0.02, "H1": 0.06, "H2": 0.05, "H3": 0.1, "H4": 0.04, "H5": 0.07, "H6": 0.1, "H7": 0.01, "H8": 0.06, "H9": 0.03, "H10": 0.1}, "mean_basin_volumes_Å3": {"C": 9.3, "H": 6.3, "S": 25.9, "F": 14.9}}, "ground_state": {"method": "r²SCAN+rVV10", "program": "our DFT code", "energy_above_hull_meV_per_atom": 178, "magnetic_order": "none"}, "notes_on_the_results": {"notes": ["The remaining notes are on the crystal's structure and ground state.", "Its volume ends 8% smaller than in the measured structure from which it began. The calculation leaves out thermal and zero-point expansion."]}, "run_times": {"this_property": ["Our DFT code, r²SCAN+rVV10 single point with Bader charges (48 atoms, 96 k-points): 35 s on 16 vCPUs (AMD EPYC)."]}}